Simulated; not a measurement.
{"formula": "Cs2HgSnCl6", "space_group": "Fm-3m", "property": "orbital make-up of the electronic states", "method": {"name": "r²SCAN+rVV10, with Löwdin's projections of the states", "program": "our DFT code", "known_error": "In our tests on 61 crystals, our DFT code and VASP agreed within 0.05 eV on a centre and 1 point on a share nine times in ten, but another choice of orbitals often changes a share by 10 to 60% of itself, and typically moves a centre by 0.1 eV, or by 0.3 for an early metal's d and 0.7 for a metal's p."}, "notes": ["Our DFT code projects the states on free atoms' orbitals, made orthogonal by Löwdin's method, and our own script averages over energy, so counts and shares are approximate.", "A shell's centre is the mean energy of the middle 80% of its filled states, over all its element's atoms, and its marks are the means around their 10% and 90% points. Its count includes its share of the bonds, so a formally empty shell has one too.", "Energies are from the valence-band top, and states are counted down to −17 eV. A shell may have gaps between its marks, so its centre is a mean and needn't be a level. Weight in a distant band can pull a mark far out, and the centre too.", "The shares of the highest filled and the lowest empty state are means over any states that are degenerate with them. Those within 0.3 eV can differ, since a flatter band nearby can outweigh that state.", "The empty d shell of Cs isn't projected on, so the other atoms' shares take in part of that weight.", "These states are calculated without spin–orbit coupling, which would split Cs 5p, Hg 5d and Sn 5p."], "caution": "Some of these results are doubtful; see the notes after them.", "structure": {"cell": {"a": 10.781}, "sites": [["Cs", "8c", 0.25, 0.25, 0.25], ["Hg", "4a", 0, 0, 0], ["Sn", "4b", 0.5, 0.5, 0.5], ["Cl", "24e", 0.2466, 0, 0]], "relaxed_in": "r²SCAN+rVV10", "starting_structure": "a calculated one from the Alexandria database"}, "values": {"filled_shells": {"Cs 5p": {"electrons_per_atom": 6.0, "centre_eV": -8.14, "lower_mark_eV": -8.2, "upper_mark_eV": -8.1}, "Hg 5d": {"electrons_per_atom": 10.0, "centre_eV": -6.79, "lower_mark_eV": -7.3, "upper_mark_eV": -4.9}, "Sn 5s": {"electrons_per_atom": 1.9, "centre_eV": -5.23, "lower_mark_eV": -9.5, "upper_mark_eV": -0.4}, "Sn 5p": {"electrons_per_atom": 1.4, "centre_eV": null, "lower_mark_eV": null, "upper_mark_eV": -3.0}, "Cl 3p": {"electrons_per_atom": 5.6, "centre_eV": -3.22, "lower_mark_eV": -5.5, "upper_mark_eV": -2.4}}, "shares_within_0.3_eV_of_the_valence_band_top_percent": {"Cl 3p": 58, "Sn 5s": 31, "Hg 5d": 5, "Sn 5p": 1, "the rest": 5}, "shares_within_0.3_eV_of_the_conduction_band_bottom_percent": {"Sn 5p": 27, "Cl 3p": 16, "Sn 5s": 1, "the rest": 56}, "shares_of_the_highest_filled_state_percent": {"Cl 3p": 59, "Sn 5s": 28, "Hg 5d": 6, "the rest": 8}, "shares_of_the_lowest_empty_state_percent": {"Sn 5p": 30, "Cl 3p": 12, "the rest": 58}}, "ground_state": {"method": "r²SCAN+rVV10", "program": "our DFT code", "energy_above_hull_meV_per_atom": 88, "magnetic_order": "none"}, "notes_on_the_results": {"notes": ["Part of Sn 5p lies far down, among the s bands, which pull its lower mark down to −15.6 eV, and can pull its centre too, which comes out at −6.66 eV, so neither is given as a value.", "The highest energy at which Cs 5p holds most of the states is −8.04 eV, with no empty range between that and the next filled states.", "The rest of the states lies in shells that aren't named, such as most elements' outer s, or in no orbital, as between the atoms. At the conduction-band bottom it is so large that the named shells are a poor description. Most metals' empty p shells aren't projected on, so their neighbours' counts and shares take in part of that weight.", "The remaining notes are on the crystal's structure and ground state.", "At its size, the gap in r²SCAN+rVV10 is typically 20 to 40% too narrow, by our tests, and can be under half the real one."]}, "run_times": {"this_property": ["Our DFT code, r²SCAN+rVV10 single point with density of states (10 atoms, 5×5×5 k-mesh, 9×9×9 k-mesh for the density of states): 10 s on 16 vCPUs (Intel Xeon)."]}}